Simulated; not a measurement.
{"formula": "LaTe3", "space_group": "Cmcm", "property": "sound speeds, the Debye temperature, and rough estimates of the thermal conductivity", "method": {"name": "Christoffel's equation for sound, starting from the crystal as relaxed in optB86b-vdW", "program": "VASP 6.6.1", "run_in": "optB86b-vdW", "by_quantity": ["Debye temperature, longitudinal speed of sound, transverse speed of sound: optB86b-vdW, from the elastic constants"], "in_general": "The elastic constants, from strained cells in the ground state's own method, give the speeds and the Debye temperature. Cahill's model gives the conductivity of a glass, and Slack's formula a rough one for the crystal, with no scattering calculated and the anharmonicity guessed from Poisson's ratio. In our test on 51 measured crystals, with r²SCAN's elastic constants, Slack's was typically off by a factor of 2.6, either way. The ground state's own program gives the stresses. Our own scripts fit the elastic constants to them, and apply the published formulas."}, "caution": "Some of these results are doubtful; see the notes after them.", "values": {"longitudinal_sound_speed_of_a_polycrystal_in_km/s": 3.26, "shear_sound_speed_of_a_polycrystal_in_km/s": 1.83, "Debye_mean_of_the_sound_speeds_in_km/s": 1.95, "highest_sound_speed_in_any_direction_in_km/s": 4.34, "lowest_sound_speed_in_any_direction_in_km/s": 1.43, "acoustic_impedance_of_a_polycrystal_in_MRayl": 22.0, "Debye_temperature_from_the_elastic_constants_in_K": 183, "least_lattice_thermal_conductivity_at_300_K_by_Cahill's_model_in_W/(m_K)": 0.37, "lattice_thermal_conductivity_at_300_K_by_Slack's_formula_in_W/(m_K)": null}, "structure": {"cell": {"a": 4.41, "b": 26.345, "c": 4.411}, "sites": [["La", "4c", 0, 0.169, 0.25], ["Te", "4c", 0, 0.2958, 0.25], ["Te", "4c", 0, 0.5704, 0.25], ["Te", "4c", 0, 0.9299, 0.25]], "relaxed_in": "optB86b-vdW", "starting_structure": "a calculated one from the Materials Project"}, "notes_on_the_results": {"notes": ["Sound, from the elastic constants by VASP's optB86b-vdW: in a polycrystal 3.26 km/s lengthwise and 1.83 in shear, from a bulk modulus of 41.5 GPa, a shear modulus of 22.7 GPa and a density of 6.76 g/cm³. Its acoustic impedance is 22.0 MRayl.", "The three waves' speeds in km/s are 3.74, 2.75 and 1.43 along a; 2.74, 1.43 and 1.43 along b; 3.73, 2.75 and 1.43 along c. Over all directions they range from 1.43 to 4.34.", "Debye temperature: 183 K, from a mean speed of 1.95 km/s, which is over the single crystal's directions and weights the slowest waves most.", "Cahill's model gives 0.37 W/(m K) at 300 K for the conductivity that its lattice would have as a glass, which is roughly the least that it could have.", "In optB86b-vdW it is a metal, whose electrons carry and scatter heat, so Slack's estimate is left out.", "A strain moves atoms by up to 0.09 Å, so a constant may depend on the strain's size."]}, "run_times": {"this_calculation": ["The learned potential PET-OMat, finite-difference Hessian to precondition DFT's relaxation, 7 runs (8 atoms): 7 to 16 s each on 4 vCPUs, summing to 64 s.", "VASP, optB86b-vdW relaxation in a fixed cell for the elastic constants, 7 runs (8 atoms, 15×15×15 k-mesh): from 36 min (2 steps) to 1.8 h (3 steps) on 16 vCPUs, summing to 8.8 h.", "VASP, optB86b-vdW single point for the elastic constants (8 atoms, 15×15×15 k-mesh): 22 min on 16 vCPUs (Intel Xeon).", "Together these used 147 vCPU-hours."]}}